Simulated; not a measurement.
{"formula": "Sr3(AsO4)2", "space_group": "R-3m", "property": "large polarons", "method": {"name": "r²SCAN, by Fröhlich's model and Feynman's solution of it, from the band masses, the Born charges and the vibrations at Γ", "program": "dft", "known_error": "In our tests on six simple semiconductors and halides, the electrons' coupling lay within 20% of the value that follows from measurements in five (listed by Devreese, arXiv:cond-mat/0004497) and was half of it in CuCl (whose measured phonon we took from memory), and holes, edges of d or f bands and compounds of Pb, Bi or Po weren't tested."}, "notes": ["Spin–orbit coupling is left out. Where an edge is made of the levels of As, other than s levels, it can change that carrier's mass severalfold, and the other values change with the mass.", "Masses are in electron masses, at the polar phonons' energy from each band edge, and α is the Fröhlich coupling. The model leaves out short-range forces, which can trap a carrier whatever its α.", "Here k is in the reciprocal vectors of the cell that is given.", "The remaining notes are on the crystal's structure and ground state.", "The gap in r²SCAN is typically 20 to 30% too narrow, by our tests."], "caution": "Some of these results are doubtful; see the notes after them.", "structure": {"cell": {"a": 5.588, "c": 20.064}, "sites": [["Sr", "3a", 0, 0, 0], ["Sr", "6c", 0, 0, 0.2033], ["As", "6c", 0, 0, 0.4062], ["O", "6c", 0, 0, 0.3226], ["O", "18h", 0.1649, 0.8351, 0.5656]], "relaxed_in": "r²SCAN", "starting_structure": "a calculated one from the Materials Project"}, "values": {"electron_frohlich_coupling": null, "electron_polaron_binding_meV": null, "electron_polaron_mass_m_e": null, "hole_frohlich_coupling": null, "hole_polaron_binding_meV": null, "hole_polaron_mass_m_e": null, "mean_longitudinal_polar_phonon_meV": null}, "ground_state": {"method": "r²SCAN", "program": "dft", "energy_above_hull_meV_per_atom": 0, "magnetic_order": "none"}, "notes_on_the_results": {"notes": ["A vibration at Γ is too near zero to tell whether the crystal would distort. It lies at 25i cm⁻¹, and its kinetic energy is 100% O.", "ε∞ is 3.15. What follows is for the undistorted crystal, and leaves out any vibration that stays imaginary with the long wave's own field. By the others, 1/ε∞ − 1/ε₀, as a mean over directions, is 0.286. The longitudinal polar modes that screen most lie between 7 and 110 meV. One mean stands for them only roughly. Of all this, only ε∞ counts as a value.", "Electrons, at Γ: the conductivity mass is 0.42, and α uses ⟨√m⟩² = 0.42. Summed over the polar modes, α is 4.06, and with a mean phonon of 34 meV the length √(ħ/2mω) is 16.2 Å. The polaron is bound by 147 meV, and its mass is 1.1. None of these numbers for the electrons counts as a value, since the crystal may distort.", "Holes, at the zone-boundary point k = (0, 0, 1.5): the conductivity mass is 2.8, and α uses ⟨√m⟩² = 3.0, over 2 bands. Summed over the polar modes, α is 10.83, and with a mean phonon of 34 meV the length √(ħ/2mω) is 6.1 Å. The polaron is bound by 523 meV, and its mass is 1200. With the band's anisotropy, the coupling is taken to add to the polaron's mass as α = 13.17 would in a round band. The bands' mixing, which is left out, would make the polaron heavier. By direction and band, the masses run from about 1.1 to 9.2 or more, so one mass stands for them only roughly. The polaron's binding and mass are unsure, since so strongly coupled a carrier may well trap itself and hop, which a large polaron's model doesn't describe. Another valley at Γ, 0.07 eV further from the gap, is left out. None of these numbers for the holes counts as a value, since the crystal may distort.", "The remaining notes are on the crystal's structure and ground state.", "Learned potentials relaxed some other structures of this formula and put them higher, and DFT didn't calculate them, so one may still be lower."]}, "run_times": {"this_property": ["r²SCAN DFPT Γ-point phonons, permittivity and Born charges with their ground state (13 atoms, 4×4×4 k-mesh, further k-points of its own for the field's response): 43 s on 4 vCPUs (AMD EPYC).", "r²SCAN single point with band energies, 4 runs (13 atoms, 4×4×4 k-mesh): from 6 s (bands at 3 k-points) to 14 s (bands at 56 k-points) on 4 vCPUs (AMD EPYC), summing to 40 s.", "Together these used 5.5 vCPU-minutes."]}}